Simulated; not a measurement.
{"formula": "Ni3Ti(PO4)4", "space_group": "Pm", "property": "relaxed structure and formation energy", "method": {"name": "r²SCAN+U (U = 2.4 eV on Ni and 1.4 eV on Ti)", "program": "dft", "known_error": "On oxides and halides with a U in our tests, it missed measured formation enthalpies by 0.03 eV per atom and volumes by 1% on average. Its competing phases and elements may have used any of our builds. Put on one zero, their energies agreed within 0.13 meV per atom in nine of ten, but about one magnetic run in fifty ended in another state."}, "notes": ["A learned potential took the relaxation's first steps, and DFT finished it. No distortion of lower symmetry was looked for, except any that an order of spins or orbitals brings, so the crystal may be unstable against one.", "The hull is built from a list of measured and predicted phases of these elements, in the same method. Most of those were relaxed by a learned potential and then loosely by DFT, which in a few left the potential's cell as it was.", "The energies of the metals with a U, and of O₂, F₂ and Cl₂, each have a shift that is fitted to measured formation enthalpies.", "The states at the Fermi level are averaged over about 0.1 eV.", "A label such as Ni1 counts that element's sites, in the structure's order.", "The formation energy is relative to Ni's fitted energy, Ti's fitted energy, black P (measured enthalpies usually start from red P or else from white P, which lies higher) and O₂'s fitted energy.", "r²SCAN+U can choose the wrong magnetic order, or give one to a crystal that really has none."], "caution": "Some of these results are doubtful; see the notes after them.", "values": {"formation_energy_eV_per_atom": -2.136, "energy_above_hull_meV_per_atom": 96, "band_gap_eV": 0.0, "states_at_fermi_level_per_eV_per_atom": 0.09, "unenhanced_sommerfeld_coefficient_mJ_per_K2_per_mol_of_atoms": 0.2, "density_g_per_cm3": 3.81, "volume_Å3_per_atom": 10.96, "magnetic_order": "ferromagnetic", "kind_of_order_is_decided_in_this_method": false, "net_moment_μB_per_formula_unit": 4.0, "dimensions_of_bonding": 3, "is_polar": true, "nearest_neighbours_Å": {"P–O": 1.5, "Ni–O": 1.89, "Ti–O": 1.89}, "neighbours": {"Ni1 and Ni3": "6 O at 1.89 to 2.14 Å [NiO₆ octahedron, uneven bonds, angles 68 to 113°]", "Ni2": "6 O at 1.93 to 2.20 Å [NiO₆ octahedron, uneven bonds, angles 66 to 108°]", "Ti": "6 O at 1.89 to 2.05 Å [TiO₆ octahedron, angles 70 to 115°]", "P1, P2, P3 and P4": "4 O at 1.50 to 1.58 Å", "O1, O2, O3, O4, O6 and O8": "1 P at 1.50 to 1.53 Å and 1 Ni at 1.89 to 1.95 Å (P–O–Ni 129 to 137°)", "O5 and O7": "1 P at 1.52 to 1.54 Å and 1 Ti at 1.89 to 1.90 Å (P–O–Ti 140 to 145°)", "O9 and O12": "1 P at 1.57 to 1.58 Å, 1 Ti at 1.96 to 2.05 Å and 1 Ni at 2.08 to 2.20 Å", "O10 and O11": "1 P at 1.55 to 1.56 Å and 2 Ni at 1.99 to 2.14 Å"}, "shortest_distances_of_other_pairs_Å": {"Ni–Ti": 3.72, "Ni–Ni": 3.74}, "lowest_mixture_of_other_formulas": [{"formula": "Ni3(PO4)2", "space_group": "P2_1/c", "share_of_atoms": 0.542, "formation_energy_eV_per_atom": -1.996, "structure_is_from": "the Materials Project"}, {"formula": "TiP2O7", "space_group": "P2_1/c", "share_of_atoms": 0.417, "formation_energy_eV_per_atom": -2.761, "structure_is_by_analogy": true}, {"formula": "O2", "share_of_atoms": 0.042}], "energy_above_that_mixture_meV_per_atom": 96}, "structure": {"cell": {"a": 4.746, "b": 5.712, "c": 9.704, "beta": 90.34}, "sites": [["Ni", "1a", 0, 0, 0], ["Ni", "1a", 0.3793, 0, 0.5023], ["Ni", "1b", 0.5026, 0.5, 0.0493], ["Ti", "1b", 0.8853, 0.5, 0.5486], ["P", "1a", 0.5487, 0, 0.1802], ["P", "1a", 0.8465, 0, 0.6881], ["P", "1b", 0.0456, 0.5, 0.8733], ["P", "1b", 0.3127, 0.5, 0.3624], ["O", "1a", 0.1599, 0, 0.6694], ["O", "1a", 0.2293, 0, 0.1611], ["O", "1a", 0.6024, 0, 0.3339], ["O", "1a", 0.7638, 0, 0.8387], ["O", "1b", 0.0945, 0.5, 0.7161], ["O", "1b", 0.2668, 0.5, 0.2093], ["O", "1b", 0.6242, 0.5, 0.4004], ["O", "1b", 0.7276, 0.5, 0.8893], ["O", "2c", 0.1584, 0.295, 0.4383], ["O", "2c", 0.1999, 0.2905, 0.9419], ["O", "2c", 0.7005, 0.209, 0.1078], ["O", "2c", 0.701, 0.2111, 0.6093]], "relaxed_in": "r²SCAN+U (U = 2.4 eV on Ni and 1.4 eV on Ti)", "before_relaxation": {"source": "a calculated one from the Alexandria database", "space_group": "Pm", "cell": {"a": 4.842, "b": 5.818, "c": 9.933, "beta": 90.7}, "sites": [["Ni", "1a", 0, 0, 0], ["Ni", "1a", 0.393, 0, 0.5017], ["Ni", "1b", 0.4993, 0.5, 0.0496], ["Ti", "1b", 0.9011, 0.5, 0.5492], ["P", "1a", 0.5561, 0, 0.1805], ["P", "1a", 0.8635, 0, 0.683], ["P", "1b", 0.046, 0.5, 0.8731], ["P", "1b", 0.3257, 0.5, 0.3677], ["O", "1a", 0.1742, 0, 0.6664], ["O", "1a", 0.2415, 0, 0.1603], ["O", "1a", 0.6093, 0, 0.3326], ["O", "1a", 0.779, 0, 0.8305], ["O", "1b", 0.0945, 0.5, 0.7176], ["O", "1b", 0.2801, 0.5, 0.2179], ["O", "1b", 0.6345, 0.5, 0.4072], ["O", "1b", 0.7338, 0.5, 0.8898], ["O", "2c", 0.1742, 0.2972, 0.4431], ["O", "2c", 0.1993, 0.2932, 0.941], ["O", "2c", 0.7035, 0.2071, 0.11], ["O", "2c", 0.7205, 0.2089, 0.6052]]}}, "notes_on_the_results": {"notes": ["Through their 6 O, Ni1 and Ni3 each share an edge with 1 P, and corners with 4 Ni (Ni–O–Ni 130°) and 4 P. Through its 6 O, Ni2 shares an edge with 1 P, and corners with 4 Ti and 4 P. Through its 6 O, Ti shares an edge with 1 P, and corners with 4 Ni and 4 P. Through its 4 O, each P shares edges with 0 to 1 Ni and 0 to 1 Ti, and corners with 2 to 4 Ni and 0 to 2 Ti.", "No other structure of this formula was found to lie lower.", "The magnetic order is undecided, since the lowest states are too close to rank with confidence.", "Occupations of the d shells' natural orbitals, out of 1 for each spin, with U = 2.4 eV on Ni and 1.4 eV on Ti: Ni1, majority 1.00 × 3, 0.96, 0.81 and minority 1.00 × 3, 0.21, 0.15; Ni2, majority 1.00 × 3, 0.99, 0.96 and minority 1.00 × 3, 0.15, 0.10; Ni3, majority 1.00 × 2, 0.99, 0.96, 0.81 and minority 1.00 × 3, 0.20, 0.15; Ti, 0.28, 0.27, 0.17 × 2, 0.16 in both spins.", "The electrons with a U may settle in several states, and this is the lowest that a search found in this cell.", "Its Fermi level lies about 0.6 eV below a gap of about 2.2 eV, with 2 holes between them for every 24 atoms.", "The crystal comes out as a metal with its U, which suits insulators: a U favours moments, and an order of charges or orbitals that would open a gap can be missed."]}, "run_times": {"relaxation_and_ground_state": ["The learned potential PET-OMat, first guess at the structure, which DFT may not use (24 atoms): 10 s on 4 vCPUs (Intel Xeon).", "r²SCAN+U single point, 4 runs (24 atoms, spin-polarised): from 28 s (24 k-points, light settings) to 51 s (36 k-points) on 4 vCPUs (AMD EPYC), summing to 2.5 min.", "r²SCAN+U single point, 38 runs: from 15 s (24 atoms, 96 k-points, light settings) to 4.7 min (48 atoms, 192 k-points, spin-polarised) on 16 vCPUs (AMD EPYC), summing to 48 min.", "r²SCAN+U search for the lowest filling of the orbitals, 2 runs (24 atoms, 12 k-points, spin-polarised, light settings): 32 s to 2.1 min each on 4 vCPUs (AMD EPYC).", "r²SCAN+U relaxation, 8 runs (spin-polarised): from 74 s (24 atoms, 144 k-points, 8 steps) to 2.9 min (48 atoms, 40 k-points, 9 steps) on 16 vCPUs (AMD EPYC), summing to 17 min.", "r²SCAN+U single point with band energies, 2 runs (24 atoms, 384 k-points, spin-polarised): 58 s (bands at 10 k-points) and 1.8 min (bands at 258 k-points) on 16 vCPUs (AMD EPYC).", "Together these used 18 vCPU-hours."]}}